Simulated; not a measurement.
{"formula": "CaLaMnTiO6", "space_group": "Pc", "property": "electric field gradients and quadrupole couplings", "method": {"name": "r²SCAN+U (U = 1.7 eV on Mn and 1.4 eV on Ti)", "program": "dft", "known_error": "In our tests on 74 crystals, none a known magnet or with a U, 83 quadrupole couplings lay typically 10% from the measured ones, but small ones can be far off, and in four salts with nearly degenerate d orbitals Fe's Mössbauer splittings were mostly 1.6 to 3 times too large."}, "notes": ["The gradients are for atoms at rest. Vzz is the tensor's principal value of largest size. A coupling is the size of eQVzz/h, for the isotope's tabulated quadrupole moment Q (Stone, IAEA, INDC(NDS)-0833, 2021). A site's number counts its element's sites in the structure's order.", "The gradients are those of the magnetic state, whose order, uneven filling of the orbitals or slight distortion can give a site a gradient or an asymmetry that the structure's symmetry forbids. Where it makes a site's atoms differ, the largest is given. An NQR line leaves out the hyperfine field of that order, which would split it.", "The remaining notes are on the crystal's structure and ground state.", "In our tests on oxides, the gap in r²SCAN with a U missed measured ones by 0.5 eV on average, and was about as often too wide as too narrow.", "r²SCAN+U can choose the wrong magnetic order, or give one to a crystal that really has none."], "caution": "Some of these results are doubtful; see the notes after them.", "values": {"sites": {"Ca": {"Vzz_1e21_V_per_m2": -2.18, "asymmetry": 0.51, "isotope": "43Ca", "quadrupole_coupling_size_MHz": 2.15, "highest_NQR_line_MHz": 0.448}, "La": {"Vzz_1e21_V_per_m2": -11.2, "asymmetry": 0.81, "isotope": "139La", "quadrupole_coupling_size_MHz": 55.8, "highest_NQR_line_MHz": 11.1}, "Mn": {"Vzz_1e21_V_per_m2": 6.04, "asymmetry": 0.21, "Vzz_axis": "towards a neighbouring O", "isotope": "55Mn", "quadrupole_coupling_size_MHz": 48.2, "highest_NQR_line_MHz": 14.3}, "Ti": {"Vzz_1e21_V_per_m2": 3.05, "asymmetry": 0.75, "isotope": "49Ti", "quadrupole_coupling_size_MHz": 18.2, "highest_NQR_line_MHz": 3.67}, "O1": {"Vzz_1e21_V_per_m2": -2.74, "asymmetry": 0.75, "isotope": "17O", "quadrupole_coupling_size_MHz": 1.69, "highest_NQR_line_MHz": 0.467}, "O2": {"Vzz_1e21_V_per_m2": 3.28, "asymmetry": 0.09, "isotope": "17O", "quadrupole_coupling_size_MHz": 2.03, "highest_NQR_line_MHz": 0.609}, "O3": {"Vzz_1e21_V_per_m2": 3.04, "asymmetry": 0.79, "isotope": "17O", "quadrupole_coupling_size_MHz": 1.88, "highest_NQR_line_MHz": 0.515}, "O4": {"Vzz_1e21_V_per_m2": 2.56, "asymmetry": 0.43, "isotope": "17O", "quadrupole_coupling_size_MHz": 1.58, "highest_NQR_line_MHz": 0.459}, "O5": {"Vzz_1e21_V_per_m2": 5.38, "asymmetry": 0.3, "isotope": "17O", "quadrupole_coupling_size_MHz": 3.33, "highest_NQR_line_MHz": 0.981}, "O6": {"Vzz_1e21_V_per_m2": 5.63, "asymmetry": 0.2, "isotope": "17O", "quadrupole_coupling_size_MHz": 3.48, "highest_NQR_line_MHz": 1.04}}}, "structure": {"cell": {"a": 5.531, "b": 5.605, "c": 9.324, "beta": 125.78}, "sites": [["Ca", "2a", 0, 0.2035, 0], ["La", "2a", 0.4842, 0.2826, 0.4992], ["Mn", "2a", 0.7405, 0.2503, 0.2485], ["Ti", "2a", 0.2408, 0.2504, 0.7504], ["O", "2a", 0.0008, 0.4487, 0.7921], ["O", "2a", 0.0701, 0.0304, 0.2863], ["O", "2a", 0.3994, 0.4674, 0.207], ["O", "2a", 0.4787, 0.0432, 0.7113], ["O", "2a", 0.5762, 0.2668, 0.0046], ["O", "2a", 0.9146, 0.2292, 0.4936]], "relaxed_in": "r²SCAN+U (U = 1.7 eV on Mn and 1.4 eV on Ti)", "starting_structure": "a calculated one from the Materials Project"}, "ground_state": {"method": "r²SCAN+U", "program": "dft", "energy_above_hull_meV_per_atom": 26, "magnetic_order": "antiferromagnetic"}, "notes_on_the_results": {"notes": ["By Löwdin's projections, Mn's d orbitals hold 5.03 electrons, and dxy + dx²−y² − (dxz + dyz)/2 − dz² is +0.44, with z along the axis of Vzz. These counts move charge from anions to cations, so they compare only between sites with like neighbours, and to about 0.03 electron. A positive imbalance makes Vzz more positive, but uneven p orbitals, which aren't counted, often outweigh it.", "Where the asymmetry is near 1, Vzz's sign and axis say little.", "The remaining notes are on the crystal's structure and ground state.", "The electrons with a U may settle in several states, and this is the lowest that a search found in this cell."]}, "run_times": {"this_property": ["r²SCAN+U single point with electric field gradients (40 atoms, 96 k-points, spin-polarised): 1.9 min on 16 vCPUs (AMD EPYC).", "r²SCAN+U single point (40 atoms, 96 k-points, spin-polarised): 3.1 min on 16 vCPUs (AMD EPYC).", "Together these used 80 vCPU-minutes."]}}